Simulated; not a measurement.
{"formula": "Sr2MgSi2O7", "space_group": "P-42_1m", "property": "the gap and the moments in a hybrid functional", "method": {"name": "a hybrid functional, starting from the crystal as relaxed in r²SCAN", "program": "dft", "settings": {"hybrid": "PBE0"}, "run_in": "PBE0", "as_run": ["The DFT code calculated the crystal as relaxed in r²SCAN, with no atom moved, in PBE0, which has 25% exact exchange at every range, with the rest of exchange and correlation from PBE."], "in_general": "Bands and any moments are made self-consistent in the hybrid from the ground state's magnetic order, with atoms held and without spin–orbit coupling. The less a crystal screens, the more exact exchange it needs. In our tests against 125 nonmagnetic solids' measured gaps, HSE06 was mostly nearer where PBE0 gave under 5 eV, which averaged 0.5 too wide. PBE0 was nearer above. Beyond 6.5 eV both fell short. The DFT code gives the levels and the moments, and our own scripts find the band edges among them."}, "notes": ["The DFT code calculated the crystal as relaxed in r²SCAN, with no atom moved, in PBE0, which has 25% exact exchange at every range, with the rest of exchange and correlation from PBE."], "structure": {"cell": {"a": 8.013, "c": 5.163}, "sites": [["Sr", "4e", 0.1653, 0.6653, 0.492], ["Mg", "2a", 0, 0, 0], ["Si", "4e", 0.3613, 0.8613, 0.0561], ["O", "2c", 0, 0.5, 0.8369], ["O", "4e", 0.3601, 0.8601, 0.7454], ["O", "8f", 0.0794, 0.1899, 0.8019]], "relaxed_in": "r²SCAN", "starting_structure": "a measured one from the Crystallography Open Database"}, "values": {"band_gap_by_PBE0_in_eV": 7.06}, "notes_on_the_results": {"notes": ["Band gap (PBE0): 7.06 eV, indirect, from Z to Γ. The least direct gap is 7.36 eV, at Γ. r²SCAN's own gap is 5.26 eV, and its least direct gap is 5.54 eV."]}, "run_times": {"this_calculation": ["PBE0 single point (24 atoms, 16 k-points): 34 s on 16 vCPUs (AMD EPYC)."]}}